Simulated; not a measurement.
{"formula": "Co3TeO8", "space_group": "P6_3mc", "property": "orbital make-up of the electronic states", "method": {"name": "r²SCAN+U (U = 2.3 eV on Co), with Löwdin's projections of the states", "program": "our DFT code", "known_error": "In our tests on eleven compounds of Cr to Ni, VASP's U, which acts on other orbitals than our DFT code's, gave the d states 1 to 9 points more of the valence edge, in one made the lowest empty state another band's, and moved the d states' centre up by up to 0.4 eV and the anion's p down by up to 0.6 in the five where those were compared, while another choice of orbitals often changes a share by 10 to 60% of itself."}, "notes": ["Our DFT code projects the states on free atoms' orbitals, made orthogonal by Löwdin's method, and our own script averages over energy, so counts and shares are approximate.", "A shell's centre is the mean energy of the middle 80% of its filled states, over all its element's atoms, and its marks are the means around their 10% and 90% points. Its count includes its share of the bonds, so a formally empty shell has one too.", "What a shell has below the lowest energy that is counted, as in the 2s bands of N, O and F, is left out, so its count can be short.", "Energies are from the valence-band top, and states are counted down to −12 eV, or −17 for Te 5s. A shell may have gaps between its marks, so its centre is a mean and needn't be a level. Weight in a distant band can pull a mark far out, and the centre too.", "The U lowers the filled states of the shell that it acts on and raises the empty ones, so these figures depend on its size.", "The shares of the highest filled and the lowest empty state are means over any states that are degenerate with them. Those within 0.3 eV can differ, since a flatter band nearby can outweigh that state.", "The rest of the states lies in shells that aren't named, such as most elements' outer s, or in no orbital, as between the atoms. Most metals' empty p shells aren't projected on, so their neighbours' counts and shares take in part of that weight.", "These states are calculated without spin–orbit coupling, which would split Te 5p.", "The remaining notes are on the crystal's structure and ground state.", "r²SCAN+U can choose the wrong magnetic order, or give one to a crystal that really has none."], "caution": "The crystal's structure or ground state is in some doubt; see the notes after the results.", "values": {"filled_shells": {"Co 3d": {"electrons_per_atom": 7.1, "centre_eV": -2.42, "lower_mark_eV": -5.3, "upper_mark_eV": -0.6}, "Te 5s": {"electrons_per_atom": 0.8, "centre_eV": -10.13, "lower_mark_eV": -10.6, "upper_mark_eV": -5.3}, "Te 5p": {"electrons_per_atom": 1.3, "centre_eV": -6.12, "lower_mark_eV": -7.1, "upper_mark_eV": -2.8}, "O 2p": {"electrons_per_atom": 4.9, "centre_eV": -3.38, "lower_mark_eV": -6.3, "upper_mark_eV": -0.8}}, "shares_within_0.3_eV_of_the_valence_band_top_percent": {"Co 3d": 50, "O 2p": 48, "the rest": 2}, "shares_within_0.3_eV_of_the_conduction_band_bottom_percent": {"O 2p": 52, "Co 3d": 46, "the rest": 2}, "shares_of_the_highest_filled_state_percent": {"Co 3d": 52, "O 2p": 46, "the rest": 2}, "shares_of_the_lowest_empty_state_percent": {"Co 3d": 52, "O 2p": 45, "the rest": 2}, "other_spins_edge_below_the_valence_band_top_eV": 0.28, "other_spins_edge_above_the_conduction_band_bottom_eV": 1.56, "top_and_bottom_have_opposite_spins": false}, "structure": {"cell": {"a": 5.641, "c": 8.897}, "sites": [["Co", "6c", 0.1702, 0.8298, 0], ["Te", "2b", "1/3", "2/3", 0.2766], ["O", "2a", 0, 0, 0.0889], ["O", "2b", "1/3", "2/3", 0.896], ["O", "6c", 0.1628, 0.8372, 0.3804], ["O", "6c", 0.4833, 0.5167, 0.1238]], "relaxed_in": "r²SCAN+U (U = 2.3 eV on Co)", "starting_structure": "a calculated one from the Alexandria database"}, "ground_state": {"method": "r²SCAN+U", "program": "our DFT code", "energy_above_hull_meV_per_atom": 88, "magnetic_order": "ferromagnetic", "kind_of_order_is_decided_in_this_method": false}, "notes_on_the_results": {"notes": ["The remaining notes are on the crystal's structure and ground state.", "Learned potentials relaxed some other structures of this formula and put them higher, and DFT didn't calculate them, so one may still be lower.", "The magnetic order is undecided, since the lowest states are too close to rank with confidence.", "Where the moments lie on non-metals, the gap in r²SCAN+U can be far narrower than a hybrid functional's."]}, "run_times": {"this_property": ["Our DFT code, r²SCAN+U single point with density of states (24 atoms, 144 k-points, 1,008-point k-mesh for the density of states, spin-polarised): 90 s on 16 vCPUs (AMD EPYC)."]}}